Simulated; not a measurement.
{"formula": "Rb2TiCl4F2", "space_group": "C2/m", "property": "band gap", "method": {"name": "HSE06, without phonons or spin–orbit coupling, but for the values that name the coupling", "program": "dft", "known_error": "We have no test on such crystals, and in our tests on other compounds of early transition metals HSE06 was usually wider than the measured gap, mostly an edge of absorption, by 0.4 to 1.0 eV."}, "notes": ["Coordinates of k are in the reciprocal axes of the conventional cell."], "values": {"band_gap_eV": 3.5, "gap_type": "indirect", "valence_top_at": "Γ", "conduction_bottom_at": "zone-boundary point k = (1, 0, −0.5)", "least_direct_gap_eV": 3.54, "least_direct_gap_at": "Γ", "band_gap_with_spin_orbit_eV": 3.5}, "structure": {"cell": {"a": 9.174, "b": 9.836, "c": 6.676, "beta": 132.98}, "sites": [["Rb", "4g", 0, 0.2153, 0], ["Ti", "2c", 0, 0, 0.5], ["Cl", "4h", 0, 0.2413, 0.5], ["Cl", "4i", 0.2847, 0, 0.9747], ["F", "4i", 0.1535, 0, 0.4156]], "relaxed_in": "r²SCAN+rVV10", "starting_structure": "a calculated one, made by putting other elements into a structure from the Materials Project or the Crystallography Open Database and relaxing it with the learned potential PET-OMat"}, "ground_state": {"method": "r²SCAN+rVV10", "program": "dft", "energy_above_hull_meV_per_atom": 19, "band_gap_eV": 2.44, "magnetic_order": "none"}, "notes_on_the_results": {"notes": ["Spin–orbit coupling doesn't change the gap in r²SCAN on this structure, and so is taken not to change HSE06's."]}, "run_times": {"this_property": ["HSE06 single point with band energies (9 atoms, 48 k-points, bands at 3 k-points): 13 s on 16 vCPUs (Intel Xeon).", "r²SCAN single point, 2 runs (9 atoms): 10 s (48 k-points) and 21 s (192 k-points) on 4 vCPUs (Intel Xeon).", "r²SCAN single point with band energies, 2 runs (9 atoms, 48 k-points): 7 s (bands at 10 k-points) and 15 s (bands at 68 k-points) on 4 vCPUs (Intel Xeon).", "r²SCAN+SOC single point with band energies (9 atoms, 48 k-points, with a search for the band edges over many further k-points): 9 s on 16 vCPUs (Intel Xeon).", "Together these used 9.4 vCPU-minutes.", "Of these, the runs added for a study of the band edges with spin–orbit coupling (methods run: r²SCAN, r²SCAN+SOC) used 5.9 vCPU-minutes.", "A calculation may also rest on runs that weren't added for it."]}}